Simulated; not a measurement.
{"formula": "MnFe2Ir", "space_group": "I4/mmm", "property": "magnetocrystalline anisotropy and orbital moments", "method": {"name": "r²SCAN with spin–orbit coupling, in the projected form, by second variation, summed by tetrahedra", "program": "dft", "known_error": "On 20 ferromagnetic metals in our tests, given their measured structures and orders, it had the measured easy direction for 16 and the anisotropy constant within a factor of two for 10, but another order can reverse its sign. r²SCAN has no unique form for spins that can tilt. On 60 random magnets with small cells, in the DFT code but with smearing, older PAW data and coarser k-meshes, the spin–orbit part in its multicollinear form, which we trust less, differed from the projected form's by a median of 21%, and had the other sign for 6. In the projected form, second variation came within 10% of self-consistent runs for 56 of the 58 of those that had both."}, "notes": ["In the calculated order, spins are parallel out to 2.60 Å, and opposed in all of the Fe–Mn pairs at 2.65 Å and in none of the Fe–Fe pairs at 3.67 Å. The real crystal's pattern can be another.", "The anisotropy field is 2K/M, the magnetic hardness is √(K/μ₀M²), and the bound on the energy product is for a coercivity as large as that field.", "With so heavy an element, second variation can be a third off a self-consistent result.", "The anisotropy is for 0 K, and includes the dipolar energy. We haven't tested the orbital moments against measurements.", "The remaining notes are on the crystal's structure and ground state.", "r²SCAN puts the magnetic metals Cr, Fe and Co too low in energy beside many of their compounds, so one that has been made can seem unstable, most of all where that element is among its competing phases.", "r²SCAN can give a metal moments that are too large, or that the real one lacks, and can choose the wrong order."], "structure": {"cell": {"a": 3.672, "c": 7.669}, "sites": [["Mn", "2a", 0, 0, 0], ["Fe", "4d", 0, 0.5, 0.25], ["Ir", "2b", 0, 0, 0.5]], "relaxed_in": "r²SCAN", "starting_structure": "a calculated one from the Alexandria database"}, "values": {"anisotropy_constant_MJ_per_m3": 15.1, "anisotropy_energy_meV_per_magnetic_atom": 1.6, "easy_axis": "c", "direction_is_clear_of_the_k_point_error": true, "anisotropy_field_T": 70, "magnetic_hardness_parameter": 8.0, "bound_on_the_energy_product_kJ_per_m3": 59, "spin_magnetisation_T": 0.54, "orbital_moments_μB": {"spins along c": {"Mn": 0.057, "Fe": 0.075, "Ir": 0.088}, "spins along a": {"Mn": 0.022, "Fe": 0.084, "Ir": 0.066}}}, "ground_state": {"method": "r²SCAN", "program": "dft", "energy_above_hull_meV_per_atom": 83, "magnetic_order": "ferrimagnetic"}, "notes_on_the_results": {"notes": ["Spin–orbit coupling is added to the collinear state by second variation. In r²SCAN the spin moments within atomic spheres are Mn −3.56, Fe 2.96, Ir 0.34 μB. The magnetic atoms are taken to be those of Mn and Fe.", "The easy axis is c. Spins at right angles to it, along a, cost 1.62 meV per magnetic atom more, so K = 15.10 MJ/m³, to within about 0.20 from the k-points and how they are summed.", "In meV per magnetic atom, the energy along a less that along c is made of +1.67 from spin–orbit coupling in second variation with smearing, +0.04 from removing the smearing and −0.09 from the dipolar fields between the atoms (without a sample's shape). Half the change in each element's spin–orbit energy is Mn +0.10, Fe +0.01, Ir +1.55. That splits what two elements cause together equally between them, and would add up to the first part if second order were exact.", "Orbital moments are means over a site's atoms, projected on orthogonalised (Löwdin) atomic orbitals, in second variation, and positive where parallel to the atom's spin.", "The dipolar part is summed over the spin density of the run without spin–orbit coupling. It leaves out each atom's field on itself, taking an atom to be all the points that lie nearest to it.", "In its projected form, r²SCAN sees the spin density only along the direction that is being tested, so a tilt of the spins away from that direction has no exchange field.", "The finest k-mesh has 6,912 points. The directions' energies are summed on it by tetrahedra, which have no smearing but converge more slowly with the k-mesh. The density, the spin and orbital moments and the elements' shares have a Gaussian smearing of 0.1 eV. The PAW data and the cutoff, of 627 eV, are the defaults of the DFT code."]}, "run_times": {"this_property": ["r²SCAN single point (4 atoms, 864 k-points, spin-polarised): 16 s on 4 vCPUs (Intel Xeon).", "NumPy and SciPy, dipolar sum over the spin density: 2 s on 4 vCPUs (Intel Xeon).", "r²SCAN single point with force-theorem magnetic anisotropy, continued from the converged state (4 atoms, 864 k-points, 6,912-point k-mesh for the non-self-consistent bands, spin-polarised): 2.2 min on 4 vCPUs (Intel Xeon).", "Together these used 9.9 vCPU-minutes."]}}